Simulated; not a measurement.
{"formula": "Na6VO5Br", "space_group": "F-43m", "property": "orbital make-up of the electronic states", "method": {"name": "r²SCAN, with Löwdin's projections of the states", "program": "our DFT code", "known_error": "In our tests on 61 crystals, our DFT code and VASP agreed within 0.05 eV on a centre and 1 point on a share nine times in ten, but another choice of orbitals often changes a share by 10 to 60% of itself, and typically moves a centre by 0.1 eV, or by 0.3 for an early metal's d and 0.7 for a metal's p."}, "notes": ["Our DFT code projects the states on free atoms' orbitals, made orthogonal by Löwdin's method, and our own script averages over energy, so counts and shares are approximate.", "A shell's centre is the mean energy of the middle 80% of its filled states, over all its element's atoms, and its marks are the means around their 10% and 90% points. Its count includes its share of the bonds, so a formally empty shell has one too.", "What a shell has below the lowest energy that is counted, as in the 2s bands of N, O and F, is left out, so its count can be short.", "Energies are from the valence-band top, and states are counted down to −12 eV. A shell may have gaps between its marks, so its centre is a mean and needn't be a level. Weight in a distant band can pull a mark far out, and the centre too.", "The shares of the highest filled and the lowest empty state are means over any states that are degenerate with them. Those within 0.3 eV can differ, since a flatter band nearby can outweigh that state.", "The rest of the states lies in shells that aren't named, such as most elements' outer s, or in no orbital, as between the atoms. Most metals' empty p shells aren't projected on, so their neighbours' counts and shares take in part of that weight.", "These states are calculated without spin–orbit coupling, which would split Br 4p.", "The remaining notes are on the crystal's structure and ground state.", "In a chromate or an alkali metal's vanadate, the gap in r²SCAN can be too wide, as four were by 15 to 23% in our tests."], "values": {"filled_shells": {"V 3d": {"electrons_per_atom": 3.0, "centre_eV": -4.0, "lower_mark_eV": -4.2, "upper_mark_eV": -3.8}, "O 2p": {"electrons_per_atom": 5.1, "centre_eV": -2.33, "lower_mark_eV": -4.0, "upper_mark_eV": 0.0}, "Br 4p": {"electrons_per_atom": 5.7, "centre_eV": -2.33, "lower_mark_eV": -2.8, "upper_mark_eV": -2.1}}, "shares_within_0.3_eV_of_the_valence_band_top_percent": {"O 2p": 91, "Br 4p": 1, "the rest": 8}, "shares_within_0.3_eV_of_the_conduction_band_bottom_percent": {"V 3d": 67, "O 2p": 26, "the rest": 7}, "shares_of_the_highest_filled_state_percent": {"O 2p": 92, "Br 4p": 2, "the rest": 6}, "shares_of_the_lowest_empty_state_percent": {"V 3d": 66, "O 2p": 24, "the rest": 11}}, "structure": {"cell": {"a": 9.554}, "sites": [["Na", "24f", 0.2352, 0, 0], ["V", "4c", 0.25, 0.25, 0.25], ["O", "4a", 0, 0, 0], ["O", "16e", 0.3537, 0.3537, 0.3537], ["Br", "4d", 0.75, 0.75, 0.75]], "relaxed_in": "r²SCAN", "starting_structure": "a calculated one, made by putting other elements into a structure from the Materials Project or the Crystallography Open Database and relaxing it with the learned potential PET-OMat"}, "ground_state": {"method": "r²SCAN", "program": "our DFT code", "energy_above_hull_meV_per_atom": 5, "magnetic_order": "none"}, "run_times": {"this_property": ["Our DFT code, r²SCAN single point with density of states (13 atoms, 5×5×5 k-mesh, 10×10×10 k-mesh for the density of states): 8 s on 16 vCPUs (AMD EPYC)."]}}